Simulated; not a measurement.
{"property": "formation energy and charge levels of a defect in a 2D semiconductor or insulator", "host": "monolayer GeSe (puckered)", "formula": "GeSe", "defect": "an adatom of Au", "symbol": "Au_ad", "series": ["Adatoms on monolayer GeSe, with what is put in changing", "Monolayers with Au as an adatom, with the host changing"], "method": "Plane-wave PAW DFT in our DFT code, on a free-standing monolayer that repeats only in its plane, with no symmetry and no vibrations. r²SCAN+rVV10 made 109 rough relaxations in a cell of 48 sites at one k-point, from different sites, remade bonds, random moves and net spins, and from the lowest neutral shapes among 120 relaxations in the learned potential PET-MAD and in another. r²SCAN+rVV10 relaxed the lowest few at each charge in the main cell of 100 sites at Γ, and HSE06, which has no dispersion here, relaxed the lowest few of those, and each charge's shape at the next. r²SCAN+rVV10 also tried HSE06's lowest. rev-vdW-DF2 relaxed only r²SCAN+rVV10's lowest, or failing that HSE06's. Each of these three functionals has its own lattice, which is held. Forces were brought under 0.025 eV/Å. The charges from −2 to +2 were tried. The screened hybrid is a single point on HSE06's structure. It is r²SCAN with a share of exact exchange that follows the sheet's calculated screening, from 8% at short range to 100% at long range. Spin–orbit coupling is only in the values that name it, which are single points with any moment along the normal. Each listed charge's lowest state in the main cell was tested by our DFT code's search for lower electronic states. A charged cell is corrected to a lone defect by our own form of the dielectric-slab correction (after Komsa and others, Phys. Rev. X 4, 031044), with r²SCAN+rVV10's static polarisabilities and the far atoms' potentials.", "lab_check_and_known_error": "This kind missed its lab check for levels, sites and ionisation energies, and passed it for the type of doping. The levels were measured by tunnelling in Mo and W dichalcogenides on substrates, while these sheets are free, and are themselves uncertain by 0.1 to 0.35 eV. With spin–orbit shifts added, HSE06's one-electron levels missed 21 measured depths by 0.30 eV on average (14% of the gap, against a mark of 10%), mostly by being shallower, and ordered 87% of clearly different pairs rightly. Its charge transition levels missed 12 by 0.29 eV (15%), the screened hybrid's by 0.27 (14%), and both ordered only 55% rightly. HSE06 had the measured type of doping in 24 of 26 cases, and the site, shape or spin in 10 of 14, some of them measured on thicker crystals, and two hosts' ionisation energies missed by 3% on average. Before doubtful measurements were set aside those were 25 of 29, 10 of 15 and, for three hosts, 6%. No formation energy was checked against a measurement. In r²SCAN+rVV10, and mostly in Mo and W dichalcogenides, a cell about twice as large moved formation energies and levels by 0.02 eV on average (under 1% of the mean energy or gap), though a shallow carrier's can move by 0.2. In that functional VASP repeated 49 formation energies to 0.02 eV on average (0.7% of their mean size), and 99 levels to under 0.01 eV (0.3% of the gap). In 59 cases from across this kind, a search with three times the starts found an HSE06 state that was over 0.1 eV lower (4% of a typical gap) at 10 of 195 charges, by up to 0.85 eV, though at none in a Mo or W dichalcogenide.", "definitions": "A defect counts as named while its guests stay near their sites and no other atom leaves its own by most of a bond. Other defects of the same atoms, such as swaps, weren't searched in full. Charge transition levels are thermodynamic, between the lowest shapes and spins found at each charge, and include the weakly screened energy of charging a sheet in vacuum. Of the band gaps, only the screened hybrid's and G₀W₀'s have that energy too, so a level just beyond another method's edge (a negative depth) can be inside a free sheet's gap. The screened hybrid's depths can be a few tenths of an eV too large, as its gap is mostly wider than G₀W₀'s and lacks spin–orbit coupling. A substrate or a dielectric would narrow the gap, and make donors and acceptors shallower. A carrier spreads over the cell if its mean weight on the outer half of the atoms is over 60% of that on all. A charge that is only such a carrier isn't counted, and a method that doesn't hold a charge has no value for its levels. A defect that is positive at mid-gap acts as a donor, and one that is negative as an acceptor, while a neutral one may still be a deep trap. There two charges are given where a level lies within 0.1 eV, and a neutral defect's spread carrier counts as given up. The screening length is 2π times the in-plane polarisability. One-electron levels are Kohn–Sham eigenvalues above that method's valence band, aligned by the far atoms with no charge correction. They're among the ten bands on either side of the last filled one, less those that spread over the cell. Without spin or spin–orbit coupling each holds two electrons. HSE06's solid reservoirs have r²SCAN+rVV10's cells, which are scaled to its own minimum unless they hold layers, chains or molecules. In a limit that is rich in one of the host's elements, the monolayer sets the other's, and no further compound is considered. A method in which the monolayer is unstable against its elements has no such limits. Heights count from the bent sheet, and nearest atoms are in Å from the defect's middle, with z along the normal. Moments are Hirshfeld's. A small v is a vacancy.", "notes": ["Au_ad(+1) ended with another shape in rev-vdW-DF2 than it started with.", "Au_ad(-1) bends or strains the whole cell, so its energy depends on the cell's size.", "Au_ad(-1) ended with another shape in rev-vdW-DF2 than it started with.", "At the charge +2, r²SCAN+rVV10 didn't hold a further hole at the defect.", "At the charge -2, r²SCAN+rVV10 didn't hold a further electron at the defect."], "host_values": {"lattice_constants_Å": {"HSE06": [3.798, 4.605], "r²SCAN+rVV10": [3.765, 4.633], "rev-vdW-DF2": [3.96, 4.285]}, "bonds_in_HSE06_Å": {"Ge–Se": [2.52, 2.57]}, "band_gap_eV": {"HSE06": 1.91, "screened hybrid": 2.65, "r²SCAN+rVV10": 1.61, "rev-vdW-DF2": 1.19, "r²SCAN+rVV10 with spin–orbit coupling": 1.57, "G₀W₀ from r²SCAN, on HSE06's structure": 2.65}, "valence_band_from_the_vacuum_eV": {"HSE06": -5.12, "screened hybrid": -5.51, "r²SCAN+rVV10": -4.99, "rev-vdW-DF2": -4.71, "r²SCAN+rVV10 with spin–orbit coupling": -4.97}, "static_screening_length_in_r²SCAN+rVV10_Å": 46.0, "carriers_trapped_by_the_perfect_sheet": {"about": "In the same cells and methods, the sheet with no defect was searched for a pair of holes or of electrons that traps itself, from joined atoms and broken bonds, and in HSE06 for a single carrier, from a few distortions. A positive depth means that they are lower trapped than in the band, and a negative one that the state is metastable. No barrier to trapping was calculated, and none of this was checked against a measurement.", "states": [{"carriers": "an electron", "structure_in_HSE06": "No bond is made or broken. The largest moment is 0.23 μB, on Ge.", "transition": "(0/-1)", "below_the_conduction_band_eV": {"HSE06": -0.34, "screened hybrid": 0.04}}, {"carriers": "two electrons", "structure_in_HSE06": "Of the host's atoms, these have drawn together: Ge–Ge from 3.94 to 2.61 Å, Ge–Se from 3.45 to 2.61 Å and Ge–Se from 3.45 to 2.74 Å. Of the host's atoms, these have drawn apart: Ge–Se from 2.57 to 3.12 Å, Ge–Se from 2.57 to 3.16 Å and Ge–Se from 2.57 to 3.47 Å. The sheet bends by 0.3 Å across the cell.", "transition": "(0/-2)", "below_the_conduction_band_eV": {"HSE06": -0.17, "screened hybrid": 0.22, "r²SCAN+rVV10": -0.33}}]}, "formation_energy_eV_per_formula_unit": {"HSE06": -0.36, "r²SCAN+rVV10": -0.17, "rev-vdW-DF2": -0.29}}, "formation_energy_when_neutral_eV": {"from fcc Au": {"HSE06": 1.56, "r²SCAN+rVV10": 1.79, "rev-vdW-DF2": 1.76}}, "energy_released_as_the_free_neutral_atom_joins_the_sheet_eV": {"HSE06": 1.36, "r²SCAN+rVV10": 2.03, "rev-vdW-DF2": 1.61}, "charge_with_the_Fermi_level_at_mid_gap": {"HSE06": "0", "screened hybrid": "0 or -1", "r²SCAN+rVV10": "0", "rev-vdW-DF2": "-1"}, "charges_stable_within_the_gap": {"HSE06": [1, 0, -1], "screened hybrid": [1, 0, -1]}, "charge_transition_levels": [{"transition": "(+1/0)", "from_the_vacuum_eV": {"HSE06": -4.36, "screened hybrid": -4.48, "r²SCAN+rVV10": -4.52, "rev-vdW-DF2": -4.59, "r²SCAN+rVV10 with spin–orbit coupling": -4.52}, "above_the_valence_band_eV": {"HSE06": 0.75, "screened hybrid": 1.04, "r²SCAN+rVV10": 0.47, "rev-vdW-DF2": 0.12, "r²SCAN+rVV10 with spin–orbit coupling": 0.45}, "below_the_conduction_band_eV": {"HSE06": 1.15, "screened hybrid": 1.62, "r²SCAN+rVV10": 1.14, "rev-vdW-DF2": 1.07, "r²SCAN+rVV10 with spin–orbit coupling": 1.12}}, {"transition": "(0/-1)", "from_the_vacuum_eV": {"HSE06": -4.05, "screened hybrid": -4.09, "r²SCAN+rVV10": -4.06, "rev-vdW-DF2": -4.27, "r²SCAN+rVV10 with spin–orbit coupling": -4.05}, "above_the_valence_band_eV": {"HSE06": 1.07, "screened hybrid": 1.42, "r²SCAN+rVV10": 0.93, "rev-vdW-DF2": 0.44, "r²SCAN+rVV10 with spin–orbit coupling": 0.92}, "below_the_conduction_band_eV": {"HSE06": 0.84, "screened hybrid": 1.23, "r²SCAN+rVV10": 0.68, "rev-vdW-DF2": 0.75, "r²SCAN+rVV10 with spin–orbit coupling": 0.65}}], "agreement_of_the_methods": "HSE06, r²SCAN+rVV10 and rev-vdW-DF2 agree on the sign of the formation energy from the elements, and span 0.23 eV, or 13% of the largest. HSE06, screened hybrid, r²SCAN+rVV10 and rev-vdW-DF2 disagree on its charge at mid-gap, though a level lies close to there. From the vacuum, the 4 functionals' (+1/0) levels span 0.23 eV, or 12% of HSE06's gap. From the vacuum, the 4 functionals' (0/-1) levels span 0.22 eV, or 12% of HSE06's gap.", "states": [{"charge": 1, "method": "HSE06", "net_spin_μB": 0, "structure": "One Au lies 1.06 Å beyond the sheet's outer plane of atoms, bridging two atoms, with 1 Ge at 2.37 Å and 1 Se at 2.47 Å. The sheet bends by 0.2 Å across the cell.", "Bader_charges_e": ["Au -0.12"], "one_electron_levels_in_the_gap_eV": {"HSE06": ["1.56: empty, 46% on Ge, 37% on Se, 17% on Au"], "r²SCAN+rVV10 with spin–orbit coupling": ["1.13 (×2): empty"]}, "charge_correction_eV": 0.6, "nearest_atoms": ["Au 0.00 0.00 2.49", "Ge -0.99 -1.81 1.32", "Se 0.84 1.99 1.29", "Ge 2.61 -1.51 1.55", "Se -2.96 1.67 1.31", "Se -1.06 -0.82 -0.93", "Se 0.86 -3.39 1.16", "Ge 0.80 0.98 -1.09"], "next_states_found": [{"higher_by_eV": {"HSE06": 0.03}, "net_spin_μB": 0, "structure": "One Au lies 1.09 Å beyond the sheet's outer plane of atoms, in a hollow, with 1 Se at 2.51 Å and 2 Ge at 2.51 and 2.53 Å. The sheet bends by 0.2 Å across the cell."}]}, {"charge": 0, "method": "HSE06", "net_spin_μB": 1, "structure": "One Au lies 1.29 Å beyond the sheet's outer plane of atoms, in a hollow, with 2 Ge at 2.57 Å and 1 Se at 2.59 Å. The sheet bends by 0.3 Å across the cell.", "largest_moments_μB": ["Au 0.28", "Ge 0.09", "Ge 0.09", "Se 0.09", "Se 0.09", "Se 0.06"], "Bader_charges_e": ["Au -0.27"], "one_electron_levels_in_the_gap_eV": {"HSE06": ["0.63: up, filled, 40% on Se, 35% on Ge, 25% on Au", "1.19: down, empty, 39% on Ge, 37% on Se, 23% on Au"], "r²SCAN+rVV10 with spin–orbit coupling": ["0.49: filled", "0.85: empty"]}, "nearest_atoms": ["Au 0.00 0.00 2.81", "Ge 1.80 -1.43 1.68", "Ge -1.80 -1.43 1.68", "Se 0.00 2.10 1.30", "Se 0.00 -3.17 1.29"]}, {"charge": -1, "method": "HSE06", "net_spin_μB": 0, "structure": "One Au lies 1.38 Å beyond the sheet's outer plane of atoms, with 2 Ge at 2.52 Å and 1 Se at 2.76 Å. The sheet bends by 0.7 Å across the cell.", "Bader_charges_e": ["Au -0.45"], "one_electron_levels_in_the_gap_eV": {"HSE06": ["0.33: filled, 42% on Se, 38% on Ge, 20% on Au"], "r²SCAN+rVV10 with spin–orbit coupling": ["0.35 (×2): filled"]}, "charge_correction_eV": 0.57, "nearest_atoms": ["Au 0.00 0.00 3.25", "Ge 1.78 -1.47 2.24", "Ge -1.78 -1.48 2.24", "Se 0.00 2.18 1.55", "Se 0.00 -3.21 1.77"]}], "lowest_neutral_shapes_of_the_search": [{"method": "r²SCAN+rVV10, roughly, in the small cell", "above_the_lowest_eV": 0.0, "net_spin_μB": 1, "structure": "One Au lies 1.28 Å beyond the sheet's outer plane of atoms, in a hollow, with 2 Ge at 2.54 Å and 1 Se at 2.57 Å."}, {"method": "r²SCAN+rVV10, roughly, in the small cell", "above_the_lowest_eV": 0.2, "net_spin_μB": 1, "structure": "One Au lies 1.62 Å beyond the sheet's outer plane of atoms, with 1 Ge at 2.38 Å and 2 Se at 3.00 Å."}, {"method": "r²SCAN+rVV10, roughly, in the small cell", "above_the_lowest_eV": 0.2, "net_spin_μB": 1, "structure": "One Au lies 1.60 Å beyond the sheet's outer plane of atoms, with 1 Ge at 2.38 Å and 1 Se at 2.81 Å."}], "run_times": ["r²SCAN+rVV10 single point in our DFT code (48 atoms): 20 s on 4 vCPUs (AMD EPYC).", "r²SCAN+rVV10 rough relaxations of the search, up to eight in turn, in our DFT code, 19 runs (49 atoms): 69 to 13,124 s each on 4 vCPUs (AMD EPYC, Intel Xeon).", "relaxations with a learned potential, and not DFT (49 atoms): 3 s on one shared H100.", "relaxations with the learned potential PET-MAD, and not DFT (49 atoms): 132 s on 16 vCPUs (AMD EPYC).", "r²SCAN+rVV10 single point in our DFT code, 5 runs (100 to 101 atoms): 39 to 140 s each on 16 vCPUs (AMD EPYC, Intel Xeon).", "r²SCAN+rVV10 relaxation in our DFT code, 11 runs (101 atoms): 71 to 839 s each on 16 vCPUs (AMD EPYC, Intel Xeon).", "HSE06 single point in our DFT code (100 atoms): 10 s on one H200.", "HSE06 relaxation in our DFT code, 10 runs (101 atoms): 12 to 21 s each on one H200.", "HSE06 search for a lower electronic state in our DFT code, 3 runs (101 atoms): 30 to 37 s each on one H200.", "HSE06 search for a lower electronic state in our DFT code, in which at least one calculation stopped for want of memory (101 atoms): 1,210 s on 16 vCPUs (AMD EPYC).", "HSE06 search for a lower electronic state in our DFT code (101 atoms): 41 s on one H100.", "r²SCAN+rVV10 search for a lower electronic state in our DFT code, 4 runs (101 atoms): 180 to 493 s each on 16 vCPUs (AMD EPYC, Intel Xeon).", "screened hybrid single point in our DFT code (100 atoms): 30 s on one H200.", "screened hybrid single point with a search for a lower electronic state in our DFT code, 3 runs (101 atoms): 44 to 96 s each on one H200.", "rev-vdW-DF2 single point in our DFT code (100 atoms): 35 s on 16 vCPUs (AMD EPYC).", "rev-vdW-DF2 relaxation with a search for a lower electronic state in our DFT code, 3 runs (101 atoms): 88 to 248 s each on 16 vCPUs (AMD EPYC, Intel Xeon).", "r²SCAN+rVV10 spin–orbit single point in our DFT code (100 atoms): 13 s on one H200.", "r²SCAN+rVV10 spin–orbit single point with a search for a lower electronic state in our DFT code, 3 runs (101 atoms): 17 to 29 s each on one H200."]}